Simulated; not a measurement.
{"formula": "Al2TeS2", "space_group": "I4_1md", "property": "Seebeck coefficient against doping and temperature", "of": {"carriers": "holes"}, "method": {"name": "Boltzmann equation at a constant relaxation time, on HSE06's bands with spin–orbit coupling, as our own script fitted them to its levels and r²SCAN's", "program": "The DFT code and BoltzTraP2 26.3.1", "known_error": "In our only tests with gaps over 1 eV in r²SCAN, on three oxides and TiCoSb, whose gaps reach 2.2 eV, it fell short of all 14 measured coefficients, typically by a third."}, "notes": ["BoltzTraP2 interpolated the bands from 176 k-points that symmetry leaves distinct, and misses further points near the edges by about 1 meV.", "Each mass is that of one parabolic band with as many holes and the same conductivity or Seebeck coefficient.", "The values without an axis are for grains of all orientations side by side.", "While one sign of carrier conducts, the coefficient depends on how the relaxation time changes with energy, and not on its length. The second set of values has scattering in proportion to the density of states, which in doped crystals missed measurements by more, nearly always falling short, and sometimes had the wrong sign.", "Doping only moves the Fermi level in the static crystal's bands, which is crude at 10²¹ per cm³. Phonon drag and polarons are left out, and whether the crystal can be so doped or so heated isn't calculated.", "The remaining notes are on the crystal's structure and ground state.", "The gap in r²SCAN+rVV10 is typically 20 to 30% too narrow, by our tests."], "caution": "Some of these results are doubtful; see the notes after them.", "structure": {"cell": {"a": 7.061, "c": 10.098}, "sites": [["Al", "8b", 0, 0.2178, 0], ["Te", "4a", 0, 0, 0.5903], ["S", "8b", 0, 0.2592, 0.2234]], "relaxed_in": "r²SCAN+rVV10", "starting_structure": "a calculated one, made by putting other elements into a structure from the Materials Project or the Crystallography Open Database and relaxing it with the learned potential PET-OMat"}, "values": {"net_doping_per_cm3": [1e+18, 1e+19, 1e+20, 1e+21], "seebeck_coefficient_microvolt_per_K": {"300 K": [708, 510, 311, 113], "600 K": [764, 566, 367, 170], "900 K": [798, 600, 402, 204]}, "seebeck_coefficient_with_scattering_by_density_of_states_microvolt_per_K": {"300 K": [695, 497, 297, 88], "600 K": [749, 551, 352, 156], "900 K": [794, 595, 397, 203]}, "seebeck_coefficient_by_axis_microvolt_per_K": {"a": {"300 K": [706, 508, 309, 108], "600 K": [758, 560, 361, 163], "900 K": [792, 593, 395, 197]}, "c": {"300 K": [747, 549, 351, 170], "600 K": [821, 623, 425, 227], "900 K": [846, 647, 449, 248]}}, "conductivity_over_relaxation_time_1e18_per_ohm_m_s": {"300 K": [0.01, 0.1, 0.99, 8.5], "600 K": [0.0069, 0.069, 0.68, 6.0], "900 K": [0.0053, 0.053, 0.53, 4.8]}, "conductivity_over_relaxation_time_by_axis_1e18_per_ohm_m_s": {"a": {"300 K": [0.014, 0.14, 1.4, 12], "600 K": [0.0094, 0.094, 0.93, 8.1], "900 K": [0.0071, 0.071, 0.7, 6.3]}, "c": {"300 K": [0.0018, 0.018, 0.18, 1.8], "600 K": [0.0019, 0.019, 0.19, 1.9], "900 K": [0.0019, 0.019, 0.19, 1.9]}}, "fermi_level_below_the_valence_band_top_eV": {"300 K": [-0.17, -0.11, -0.05, 0.03], "600 K": [-0.38, -0.26, -0.14, 0.0], "900 K": [-0.6, -0.42, -0.24, -0.05]}, "conductivity_mass_in_electron_masses": {"300 K": [2.8, 2.8, 2.9, 3.3], "600 K": [4.1, 4.1, 4.1, 4.7], "900 K": [5.3, 5.3, 5.3, 5.8]}, "seebeck_mass_in_electron_masses": {"300 K": [5.3, 5.3, 5.2, 4.2], "600 K": [4.1, 4.1, 4.0, 3.7], "900 K": [3.5, 3.5, 3.5, 3.3]}, "highest_power_factor_over_relaxation_time_1e10_W_per_m_K2_s": {"300 K": 14, "600 K": 18, "900 K": 20}, "doping_at_that_power_factor_per_cm3": {"300 K": 4e+20, "600 K": 8e+20, "900 K": 1e+21}, "seebeck_coefficient_at_that_power_factor_microvolt_per_K": {"300 K": 185, "600 K": 190, "900 K": 204}, "gap_of_these_bands_eV": 3.44}, "ground_state": {"method": "r²SCAN+rVV10", "program": "dft", "energy_above_hull_meV_per_atom": 0, "magnetic_order": "none"}, "notes_on_the_results": {"notes": ["The bands are r²SCAN's, corrected by a fit to HSE06's own levels at 44 k-points. Near the edges the fit misses a point that is left out of it by about 7 meV, on average.", "The bands have a gap of 3.44 eV, against a gap of 3.05 eV in r²SCAN with spin–orbit coupling.", "Within 0.3 eV of their top, the valence bands have maxima at a point near k = (0.39, 0.33, 0) (one valley, in one spin–orbit branch), at Γ (one valley, 0.02 eV lower), at a point near k = (0.42, 0.28, 0) (4 valleys, in one spin–orbit branch, 0.08 eV lower), at the zone-boundary point k = (0.5, 0.5, 0.5) (2 valleys, in one spin–orbit branch, 0.13 eV lower) and further off at other points. Here k is in the reciprocal axes of the conventional cell. Valleys with a barrier of under 15 meV between them count as one. Where the coupling parts the spins, a valley that is named for a point may lie beside it.", "The highest power factor is sought among the dopings of 10¹⁷ to 10²¹ per cm³ that give the coefficient the carriers' own sign, and leave the Fermi level within 0.5 eV of the gap. At 900 K it is still rising at one of those limits."]}, "run_times": {"this_property": ["r²SCAN single point, 2 runs (10 atoms): 10 s (75 k-points) and 13 s (144 k-points) on 4 vCPUs (AMD EPYC).", "r²SCAN single point with band energies, 3 runs (10 atoms, 75 k-points): from 13 s (bands at 17 k-points) to 17 s (bands at 36 k-points) on 4 vCPUs (AMD EPYC), summing to 47 s.", "r²SCAN+SOC single point with band energies, 5 runs (10 atoms, 75 k-points): from 9 s (bands at 6 k-points) to 40 s (bands at 99 k-points) on 16 vCPUs, summing to 98 s.", "Gaussian-process model of a hybrid's correction to the bands, 3 runs: 2 to 3 s each on 4 vCPUs (AMD EPYC), summing to 7 s.", "HSE06+SOC single point with band energies, 2 runs (10 atoms, 3×3×3 k-mesh, light settings): 82 s (bands at 17 k-points) and 2.0 min (bands at 21 k-points) on 16 vCPUs (AMD EPYC).", "BoltzTraP2, band interpolation and Boltzmann transport (10 atoms, 16 bands, 176 irreducible k-points): 7 s on 4 vCPUs (AMD EPYC).", "BoltzTraP2, band interpolation and search for valleys (10 atoms, 16 bands, 176 irreducible k-points): 3 s on 4 vCPUs (AMD EPYC).", "Together these used 86 vCPU-minutes."]}}